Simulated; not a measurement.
{"formula": "Y2SnSe", "space_group": "I4_1/amd", "property": "Mössbauer parameters", "of": {"nucleus": "119Sn"}, "method": {"name": "r²SCAN+rVV10", "program": "dft", "known_error": "In our tests its isomer shifts missed 27 measured ones by 0.12 mm/s on average, and its splittings were typically a quarter off, and too large for tin(II)."}, "notes": ["The parameters are for atoms at rest. Velocities are for the γ ray of 23.87 keV. The splitting has the sign of eQVzz, for the excited level's tabulated quadrupole moment Q of −132 mb (Stone, IAEA, INDC(NDS)-0833, 2021).", "The isomer shift is against CaSnO₃ or SnO₂, from the density at the nucleus by a straight line that is fitted to the measured shifts of 27 sites. How well it ranks similar crystals hasn't been tested.", "Spin–orbit coupling is left out, which can move the gradients at and beside Sn. In our tests it moved some heavy elements' by next to nothing, and Bi's in Bi₂Se₃ by over half."], "values": {"sites": {"Sn": {"isomer_shift_mm_per_s": 1.91, "quadrupole_splitting_mm_per_s": 0.03}}}, "structure": {"origin_choice": 2, "cell": {"a": 6.006, "c": 11.974}, "sites": [["Y", "8e", 0, 0.25, 0.1285], ["Sn", "4a", 0, 0.75, 0.125], ["Se", "4b", 0, 0.25, 0.375]], "relaxed_in": "r²SCAN+rVV10", "starting_structure": "a calculated one from the Alexandria database"}, "ground_state": {"method": "r²SCAN+rVV10", "program": "dft", "energy_above_hull_meV_per_atom": 2, "magnetic_order": "none"}, "notes_on_the_results": {"notes": ["At Sn, a coarser mesh of k-points changes the quadrupole splitting by 0.02 mm/s.", "So its gradient, in 10²¹ V/m², isn't given as a value: Vzz = −0.42 along c (towards a neighbouring Y) and η = 0.", "By Löwdin's projections, Sn's valence shell holds 1.37 s and 3.36 p electrons, of which the p orbital along the axis of Vzz holds 1.13 electrons, and the two across it 1.12 each on average. These counts move charge from anions to cations, so they compare only between sites with like neighbours, and to about 0.03 electron. In our tests an imbalance of under 0.2 electron followed the gradient poorly. In a few test crystals an s electron was worth about +3.6 mm/s of shift, and a p electron −0.4."]}, "run_times": {"this_property": ["r²SCAN+rVV10 single point with electric field gradients, 2 runs (8 atoms): 10 s (864 k-points) and 13 s (2,025 k-points) on 16 vCPUs (AMD EPYC).", "r²SCAN+rVV10 single point (8 atoms, 432 k-points): 27 s on 4 vCPUs (AMD EPYC).", "Together these used 7.9 vCPU-minutes."]}}